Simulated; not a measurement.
{"formula": "CsYCdSe3", "space_group": "Cmcm", "property": "point defect", "of": {"defect": "Se vacancy", "site": ["Se", "8f", 0, 0.379, 0.5444]}, "method": {"name": "DD-RSH-CAM supercell at one k-point, with the atoms held where r²SCAN+rVV10 left them after a search in PBEsol, and corrected for its size", "program": "VASP 6.6.1, with our DFT code for the band gap and the permittivities, and pydefect 0.10.1 for the correction", "known_error": "Seven anion vacancies' levels were 0.2 eV from measured ones on average."}, "notes": ["Charges from +2 to 0 were calculated, in a supercell of 48 atoms whose images lie 10.2 Å apart. There, at one mean-value k-point, away from Γ, VASP relaxed seven defect structures with PBEsol, and then, with r²SCAN+rVV10, the best at each charge that the defect held. A relaxation stops, often at its first step in the second functional, once it is predicted to gain under 4 meV more in the first or 8 meV in the second, and that gain is counted. One that runs out of steps may have up to 50 meV left. The size correction (after Kumagai and Oba) uses a static permittivity of 7.0 to 13.3 by axis. Of two sites it is on the one that is lowest at a charge of +2, by 0.58 eV in PBEsol. Its other charges were started only there, and on another site its levels may differ.", "The remaining notes are on the crystal's structure and ground state.", "The gap in r²SCAN+rVV10 is typically 20 to 30% too narrow, by our tests."], "caution": "Some of these results are doubtful; see the notes after them.", "values": {"host_band_gap_eV": 3.78, "stable_charges": [2, 1, 0], "further_charges_may_be_stable": true, "transition_levels": [{"charges": "+2/+1", "above_valence_band_eV": 1.52, "below_conduction_band_eV": 2.26}, {"charges": "+1/0", "above_valence_band_eV": 1.73, "below_conduction_band_eV": 2.05}]}, "structure": {"cell": {"a": 4.247, "b": 15.82, "c": 11.094}, "sites": [["Cs", "4c", 0, 0.2571, 0.25], ["Y", "4a", 0, 0, 0], ["Cd", "4c", 0, 0.5431, 0.25], ["Se", "4c", 0, 0.9407, 0.25], ["Se", "8f", 0, 0.379, 0.5444]], "relaxed_in": "r²SCAN+rVV10", "starting_structure": "a measured one from the Crystallography Open Database"}, "ground_state": {"method": "r²SCAN+rVV10", "program": "our DFT code", "energy_above_hull_meV_per_atom": 0, "magnetic_order": "none"}, "notes_on_the_results": {"notes": ["VASP then ran DD-RSH-CAM on three of the defect's structures and on the perfect cell, with the atoms held. Those are the states that were stable in r²SCAN or might become so, and the hybrid hasn't tested any other charge. The valence-band top is the perfect cell's highest level, moved by r²SCAN's step from its k-point to the true top, and the gap of 3.8 eV is DD-RSH-CAM's by our DFT code. DD-RSH-CAM's share of exact exchange falls from 100% at short range to 20% at long range, which is the inverse of the crystal's electronic permittivity, and is half way between at 0.4 Å.", "As the Fermi level rises through the gap, the defect's charge seems to go from +2 to +1, then 0. (+2/+1) lies 1.52 eV above the valence-band top and 2.26 eV below the conduction-band bottom. (+1/0) lies 1.73 eV above the valence-band top and 2.05 eV below the conduction-band bottom. No negative state was found to be stable in the gap.", "Counting from the valence-band top, the study from r²SCAN+rVV10's energies, in HSE06's gap of 3.1 eV, has (+2/+1) at 0.90 eV; (+1/0) at 1.14 eV. That puts (+2/+1) 2.24 eV and (+1/0) 1.99 eV below HSE06's conduction-band bottom.", "At a charge of +2, its nearest Cd (at first 2.59 Å away) moves about 0.5 Å outwards, and its 2 nearest Y (at first 2.90 Å away) move about 0.4 Å outwards. At a charge of +1, with one unpaired electron and 39% of the atoms' spin on one Cd, its nearest Cd (at first 2.59 Å away) moves about 0.25 Å inwards, and its 2 nearest Y (at first 2.90 Å away) move about 0.3 Å outwards. At a charge of 0, its nearest Cd (at first 2.59 Å away) moves about 0.7 Å inwards, and its 2 nearest Y (at first 2.90 Å away) move about 0.15 Å outwards.", "No run was made at a negative charge, since the search stops where PBEsol shows no level of the defect's own for more electrons, so such a state isn't ruled out.", "The study in r²SCAN has these doubts, which the hybrid hasn't tested. A separate search, for the crystal's doping limits, found this defect lower, with a formation energy at the valence-band top of 4.05 eV at a charge of −1 and 7.05 eV at −2, though perhaps on another site. So a stable charge or a level may be missing or wrong here.", "The charge +1 is stable by only 0.10 eV, which is within this method's error, so it may not be stable at all."]}, "run_times": {"this_property": ["Our DFT code, r²SCAN DFPT permittivity and Born charges with their ground state (12 atoms, 40 k-points, further k-points of its own for the field's response): 32 s on 16 vCPUs (AMD EPYC).", "Our DFT code, RPA@r²SCAN dielectric matrix at one q-point with its ground state (12 atoms, 3 k-points, 1,555 empty bands, 150 eV screening cutoff): 29 s on 16 vCPUs (AMD EPYC).", "Our DFT code, DD-RSH-CAM single point (12 atoms, 24 k-points): 56 s on 16 vCPUs (AMD EPYC).", "Our DFT code, DD-RSH-CAM's screened stand-in single point with band energies (12 atoms, 24 k-points, bands at 1 k-point): 69 s on 16 vCPUs (AMD EPYC).", "Our DFT code, r²SCAN single point, 2 runs (12 atoms): 15 s (24 k-points) and 19 s (120 k-points) on 4 vCPUs (AMD EPYC).", "Our DFT code, r²SCAN single point with band energies (12 atoms, 24 k-points, bands at 49 k-points): 9 s on 16 vCPUs (Intel Xeon).", "Our DFT code, r²SCAN single point with band energies (12 atoms, 24 k-points, bands at 8 k-points): 12 s on 4 vCPUs (AMD EPYC).", "Our DFT code, HSE06 single point with band energies (12 atoms, 24 k-points, bands at 1 k-point): 77 s on 16 vCPUs (AMD EPYC).", "Our DFT code, r²SCAN single point with band energies (12 atoms, 81 k-points, bands at 4 k-points): 21 s on 4 vCPUs (Intel Xeon).", "Our DFT code, r²SCAN DFPT Γ-point phonons, permittivity and Born charges with their ground state (12 atoms, 40 k-points, further k-points of its own for the field's response): 59 s on 16 vCPUs (AMD EPYC).", "pydefect, finite-size charge corrections, 9 runs: 2 to 3 s each on 4 vCPUs, summing to 19 s.", "Its runs, timed or not, include those on the perfect crystal, and the semilocal search for the defect's structures."]}}